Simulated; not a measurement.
{"formula": "Ba2Ag4Sn5", "space_group": "Immm", "property": "plasma frequency and Fermi velocity", "method": {"name": "r²SCAN", "program": "The DFT code and BoltzTraP2 26.3.1", "known_error": "In our tests on 28 metals, its plasma frequencies missed the measured ones by 13% in the median and were mostly too high, most of all in the magnets Fe and FeSn, at 1.7 and 2.6 times the measured."}, "notes": ["BoltzTraP2 interpolated the bands from 6141 irreducible k-points. The sums over the Fermi surface are at 300 K, without spin–orbit coupling. The plasma frequency is Drude's, unscreened. All electrons are taken to have one mean free path λ, which isn't calculated. Correlations that make electrons heavier are left out."], "values": {"plasma_frequency_eV": 3.99, "rms_fermi_velocity_1e5_m_per_s": 6.4, "resistivity_times_mean_free_path_1e-16_ohm_m2": 22.0, "lowest_plasma_frequency_eV": 2.94, "highest_plasma_frequency_eV": 5.23, "resistivity_times_mean_free_path_along_best_axis_1e-16_ohm_m2": 14.8, "resistivity_times_mean_free_path_along_worst_axis_1e-16_ohm_m2": 30.0}, "structure": {"cell": {"a": 6.388, "b": 9.318, "c": 10.004}, "sites": [["Ba", "4g", 0, 0.2328, 0], ["Ag", "8l", 0, 0.2427, 0.3504], ["Sn", "2b", 0, 0.5, 0.5], ["Sn", "8m", 0.2484, 0, 0.2781]], "relaxed_in": "r²SCAN", "starting_structure": "a calculated one from the Alexandria database"}, "ground_state": {"method": "r²SCAN", "program": "dft", "energy_above_hull_meV_per_atom": 117, "magnetic_order": "none"}, "notes_on_the_results": {"notes": ["The plasma frequency is 5.23 eV along a, 3.42 along b and 2.94 along c, with a root mean square of 3.99. On their own k-mesh, these sums have 0.40 states per eV and atom at the Fermi level.", "The resistivity times λ is 14.8 × 10⁻¹⁶ Ω m² along a, 28.4 along b and 30.0 along c, with a harmonic mean of 22.0."]}, "run_times": {"this_property": ["r²SCAN single point with band energies, 16 runs (11 atoms, 144 k-points): from 12 s (bands at 51 k-points) to 92 s (bands at 1,228 k-points) on 16 vCPUs, summing to 13 min.", "BoltzTraP2, band interpolation and Boltzmann transport, 5 runs (11 atoms, 6 bands): from 5 s (51 irreducible k-points) to 44 s (2,178 irreducible k-points) on 4 vCPUs (AMD EPYC), summing to 75 s.", "BoltzTraP2, band interpolation and Boltzmann transport (11 atoms, 6 bands, 6,141 irreducible k-points): 2.0 min on 32 vCPUs (AMD EPYC).", "Together these used 4.5 vCPU-hours."]}}